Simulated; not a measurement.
{"formula": "La2PdS3", "space_group": "C2/c", "property": "Seebeck coefficient against doping and temperature", "of": {"carriers": "holes"}, "method": {"name": "Boltzmann equation at a constant relaxation time, on HSE06's bands with spin–orbit coupling, as our own script fitted them to its levels and r²SCAN's", "program": "The DFT code and BoltzTraP2 26.3.1", "known_error": "In our only tests with gaps over 1 eV in r²SCAN, on three oxides and TiCoSb, whose gaps reach 2.2 eV, it fell short of all 14 measured coefficients, typically by a third."}, "notes": ["BoltzTraP2 interpolated the bands from 280 k-points that symmetry leaves distinct, and misses further points near the edges by about 1 meV.", "Each mass is that of one parabolic band with as many holes and the same conductivity or Seebeck coefficient.", "The values without an axis are for grains of all orientations side by side. In so low a symmetry the axes are the conductivity's principal ones, which are found anew at each doping and temperature.", "While one sign of carrier conducts, the coefficient depends on how the relaxation time changes with energy, and not on its length. The second set of values has scattering in proportion to the density of states, which in doped crystals missed measurements by more, nearly always falling short, and sometimes had the wrong sign.", "The highest power factor is sought among the dopings of 10¹⁷ to 10²¹ per cm³ that give the coefficient the carriers' own sign, and leave the Fermi level within 0.5 eV of the gap.", "Doping only moves the Fermi level in the static crystal's bands, which is crude at 10²¹ per cm³. Phonon drag and polarons are left out, and whether the crystal can be so doped or so heated isn't calculated.", "The remaining notes are on the crystal's structure and ground state.", "The gap in r²SCAN+rVV10 is typically 20 to 30% too narrow, by our tests."], "caution": "Some of these results are doubtful; see the notes after them.", "structure": {"cell": {"a": 12.976, "b": 7.177, "c": 7.251, "beta": 116.77}, "sites": [["La", "8f", 0.1434, 0.1957, 0.1595], ["Pd", "4e", 0, 0.507, 0.25], ["S", "4e", 0, 0.9447, 0.25], ["S", "8f", 0.1988, 0.4939, 0.4598]], "relaxed_in": "r²SCAN+rVV10", "starting_structure": "a calculated one from the Alexandria database"}, "values": {"net_doping_per_cm3": [1e+18, 1e+19, 1e+20, 1e+21], "seebeck_coefficient_microvolt_per_K": {"300 K": [572, 375, 187, 38], "600 K": [648, 450, 254, 72], "900 K": [685, 487, 289, 98]}, "seebeck_coefficient_with_scattering_by_density_of_states_microvolt_per_K": {"300 K": [517, 321, 144, 27], "600 K": [611, 413, 221, 52], "900 K": [654, 456, 260, 73]}, "seebeck_coefficient_by_axis_microvolt_per_K": {"best conducting": {"300 K": [575, 377, 189, 39], "600 K": [651, 453, 257, 73], "900 K": [687, 489, 291, 97]}, "second": {"300 K": [557, 359, 169, 22], "600 K": [626, 427, 231, 54], "900 K": [666, 468, 271, 90]}, "third": {"300 K": [586, 388, 198, 42], "600 K": [660, 461, 264, 81], "900 K": [700, 502, 305, 119]}}, "conductivity_over_relaxation_time_1e18_per_ohm_m_s": {"300 K": [0.038, 0.38, 3.6, 26], "600 K": [0.032, 0.32, 3.1, 24], "900 K": [0.027, 0.27, 2.7, 21]}, "conductivity_over_relaxation_time_by_axis_1e18_per_ohm_m_s": {"best conducting": {"300 K": [0.089, 0.89, 8.5, 65], "600 K": [0.076, 0.76, 7.4, 59], "900 K": [0.066, 0.66, 6.5, 52]}, "second": {"300 K": [0.019, 0.19, 1.8, 8.6], "600 K": [0.014, 0.14, 1.3, 7.8], "900 K": [0.011, 0.11, 1.0, 7.0]}, "third": {"300 K": [0.0067, 0.067, 0.67, 5.6], "600 K": [0.0062, 0.062, 0.61, 5.2], "900 K": [0.0056, 0.056, 0.55, 4.8]}}, "undoped_seebeck_coefficient_microvolt_per_K": {"900 K": -429}, "undoped_seebeck_coefficient_with_scattering_by_density_of_states_microvolt_per_K": {"900 K": -900}, "undoped_seebeck_coefficient_by_axis_microvolt_per_K": {"best conducting": {"900 K": -280}, "second": {"900 K": -840}, "third": {"900 K": -486}}, "undoped_conductivity_over_relaxation_time_1e18_per_ohm_m_s": {"900 K": 0.00023}, "undoped_conductivity_over_relaxation_time_by_axis_1e18_per_ohm_m_s": {"best conducting": {"900 K": 0.00045}, "second": {"900 K": 0.00015}, "third": {"900 K": 9.8e-05}}, "undoped_carriers_of_each_sign_per_cm3": {"900 K": 2300000000000000.0}, "fermi_level_below_the_valence_band_top_eV": {"300 K": [-0.11, -0.05, 0.02, 0.17], "600 K": [-0.28, -0.16, -0.03, 0.17], "900 K": [-0.46, -0.28, -0.1, 0.15]}, "conductivity_mass_in_electron_masses": {"300 K": [0.73, 0.74, 0.77, 1.1], "600 K": [0.88, 0.88, 0.9, 1.2], "900 K": [1.0, 1.0, 1.1, 1.3]}, "seebeck_mass_in_electron_masses": {"300 K": [1.8, 1.8, 1.8, 1.3], "600 K": [1.7, 1.7, 1.6, 1.2], "900 K": [1.5, 1.5, 1.4, 1.2]}, "highest_power_factor_over_relaxation_time_1e10_W_per_m_K2_s": {"300 K": 13, "600 K": 24, "900 K": 30}, "doping_at_that_power_factor_per_cm3": {"300 K": 1e+20, "600 K": 3e+20, "900 K": 4e+20}, "seebeck_coefficient_at_that_power_factor_microvolt_per_K": {"300 K": 158, "600 K": 175, "900 K": 182}, "gap_of_these_bands_eV": 1.67}, "ground_state": {"method": "r²SCAN+rVV10", "program": "dft", "energy_above_hull_meV_per_atom": 92, "magnetic_order": "none"}, "notes_on_the_results": {"notes": ["The bands are r²SCAN's, corrected by a fit to HSE06's own levels at 37 k-points. Near the edges the fit misses a point that is left out of it by about 4 meV, on average.", "The bands have a gap of 1.67 eV, against a gap of 1.29 eV in r²SCAN with spin–orbit coupling. HSE06 places f bands only roughly, so these results would be unreliable if the narrow f bands of La lay near a band edge, which this calculation doesn't tell.", "Within 0.3 eV of their top, the valence bands have maxima at a point near k = (0, 0.33, 0) (2 valleys). Here k is in the reciprocal axes of the conventional cell. Valleys with a barrier of under 15 meV between them count as one.", "The undoped values hang on the gap, and the coefficient above all on the assumption that electrons and holes have the same relaxation time. At 900 K they hold only for a perfect crystal, since a real one's defects can outnumber so few carriers. At 900 K the coefficient can be tens of μV/K off, since the sums count no state over 18 kT from the Fermi level. At 300 and 600 K the gap is too wide for the sums to give them."]}, "run_times": {"this_property": ["r²SCAN single point, 2 runs (12 atoms): 14 s (30 k-points) and 25 s (120 k-points) on 4 vCPUs (AMD EPYC).", "r²SCAN single point with band energies (12 atoms, 30 k-points, bands at 76 k-points): 14 s on 16 vCPUs (AMD EPYC).", "r²SCAN single point with band energies (12 atoms, 30 k-points, bands at 13 k-points): 16 s on 4 vCPUs (AMD EPYC).", "r²SCAN+SOC single point with band energies, 7 runs (12 atoms, 30 k-points): from 15 s (bands at 4 k-points) to 62 s (bands at 79 k-points) on 16 vCPUs, summing to 3.7 min.", "Gaussian-process model of a hybrid's correction to the bands, 3 runs: 1 to 2 s each on 4 vCPUs (AMD EPYC), summing to 5 s.", "HSE06+SOC single point with band energies, 2 runs (12 atoms, 16 k-points, light settings): 97 s (bands at 18 k-points) and 2.6 min (bands at 12 k-points) on 16 vCPUs.", "BoltzTraP2, band interpolation and Boltzmann transport (12 atoms, 9 bands, 280 irreducible k-points): 4 s on 4 vCPUs (AMD EPYC).", "BoltzTraP2, band interpolation and search for valleys (12 atoms, 9 bands, 280 irreducible k-points): 3 s on 4 vCPUs (AMD EPYC).", "Together these used 2.3 vCPU-hours."]}}